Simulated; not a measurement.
{"fragment": "SiH3", "formula": "SiH3", "covered_by": "Si*, 25 in the cell, or 15.8 a nm²", "face": "PtSi(011)", "about": "Part of a network of reactions for the thermal atomic layer deposition of PtSi on itself. The slab was cut from the crystal at rev-vdW-DF2's lattice (a = 5.657, b = 3.626, c = 5.967 Å), and is 8.2 Å thick, with its lowest 50% of atoms held and Si outermost. In rev-vdW-DF2 it had the lowest surface energy of 37 endings of 9 low-index faces that aren't polar, each in its smallest cell, at chemical potentials midway between those of the film's equilibria with its two neighbouring solids. In rev-vdW-DF2's tests of this slab with Cl, CO and an adatom, a finer k-mesh than the energies' moved an energy of adsorption by up to 0.02 eV (1.4%), and more held layers by 0.11 eV (9.7%), where the percentages are of those energies' mean size.", "method": "Plane-wave PAW DFT in our DFT code. rev-vdW-DF2 made the structures and vibrations, from starts that learned potentials proposed, and r²SCAN+rVV10, optB88-vdW and RPBE are single points on those structures. optB88-vdW is close kin to rev-vdW-DF2, so their agreement shows little. RPBE has no dispersion, so it binds large fragments too weakly, to the slab and to each other. A star marks what is adsorbed. Energies are electronic, with no zero-point energy unless they say so. PET-MAD ran with D3 dispersion. The slab is Pt48Si48, with its lowest 48 atoms held, in a cell of 1.58 nm² by 27.5 Å, with a dipole correction. Its k-mesh is 2×2 shifted for structures and 2×2 shifted for energies, which are extrapolated from a Gaussian smearing of 0.2 eV. Each energy had a search for lower electronic states. rev-vdW-DF2's also tested for a magnet, and the other methods have spin only where it found one. In a bond or a structure the slab's atoms are marked (s) and the layer's (l), and z is from the slab's highest atom under the layer alone. Atoms count as bonded within 1.22 times the sum of their covalent radii plus 0.1 Å, and hollows of different stacking aren't told apart. Wavenumbers are with the slab held still, so by the reduced mass the stretch of a bond to one of its atoms is too low, by up to about half where that atom is much the lighter. The layer is held still too, so the stretch of a heavy atom's bond to one of its light atoms can be several times too low. The layer serves as the surface. Its atoms stay near their places in the lowest arrangement found in which all touch the slab, and none of the slab's moves by over about 1.8 Å. Each energy is taken against that layer alone. Whatever the equation names is added to the whole layer. Whether such a layer would form, or last at a process's temperature, isn't tested here.", "the_layer_alone_in_rev-vdW-DF2": {"copies_by_their_bonds": {"Si to 1 Pt and 1 Si": 13, "Si to 1 Si": 7, "Si to 1 Pt and 2 Si": 2, "Si to 2 Pt and 1 Si": 2, "no bond to the slab": 1}, "contacts_of_bonding_length_between_copies": {"Si–Si": 39}, "it_rebuilds_the_face": "It moves atoms of the slab by up to about 0.8 Å."}, "known_errors": ["Against 9 binding energies of H, O and small molecules on Ru, Rh and Ir, derived from measurements, the mean absolute error was 0.33 eV (29% of the mean size) in rev-vdW-DF2, 0.49 (43%) in r²SCAN+rVV10, 0.33 (29%) in optB88-vdW and 0.29 (25%) in RPBE. In rev-vdW-DF2, all of them were too strong. RPBE's error is mostly that of NH₃ and two alkanes, which it binds too weakly or not at all. In rev-vdW-DF2, 7 differences between them of over 0.2 eV (0.61 on average) were 25% off, and 100% had the right sign. So rev-vdW-DF2 missed our pass mark (0.2 eV and 25%, with differences under 50% off and 85% right in sign). Trends between faces are barely tested. No measured case had a halogen, a precursor or a large ligand, or was on Mo or a compound.", "That check is of clean faces. Among spectators only two values were checked, water's binding among O on Ru and CO's barrier to burning among O on Rh (with 0.44 of a layer, against the measured 0.5), and the mean absolute error was 0.18 eV (20% of the mean size) in rev-vdW-DF2, 0.33 (37%) in r²SCAN+rVV10, 0.18 (21%) in optB88-vdW and 0.27 (30%) in RPBE. These are too few for a pass.", "A lower arrangement may exist. A fragment that is no step's reactant has seldom had such a start.", "Of 161 random states and tops on covered faces, a search twice as long from another seed found one lower by over 0.1 eV for 29 (18%), by 1.12 eV at most, and only a higher one for 25. It found one for 1 of the 2 that had none.", "In 14 random cases with no spin in the narrower cells, VASP's r²SCAN+rVV10 gave the saddles' heights over their two ends within 0.008 eV of this program's on average (1.0% of their mean size), and 0.04 eV at worst."], "search": "The learned potential PET-MAD relaxed 32 starts, and then 16 changes to the lowest. Another learned potential relaxed the lowest again, with more starts. DFT relaxed 5 of the proposed structures.", "reaction": "SiH4(g) → SiH3* + 0.5 H2(g)", "its_energy_eV": {"covered": {"rev-vdW-DF2": -0.87, "r²SCAN+rVV10": -0.84, "optB88-vdW": -1.02, "RPBE": -0.48, "range": "0.54 eV, 67% of their mean size (0.18 eV without RPBE)", "signs": "agree"}, "clean": {"rev-vdW-DF2": -0.9, "r²SCAN+rVV10": -1.05, "optB88-vdW": -0.91, "RPBE": -0.59}}, "rise_from_the_clean_face_eV": {"rev-vdW-DF2": 0.03, "r²SCAN+rVV10": 0.2, "optB88-vdW": -0.11, "RPBE": 0.11, "range": "0.31 eV, 276% of their mean size (0.31 eV without RPBE)", "signs": "differ"}, "in_rev-vdW-DF2": {"bonded": "Si to 1 Si", "bonded_on_the_clean_face": "Si to 1 Si", "bonds_to_the_slab_Å": {"Si1–Si(l)": [2.35]}, "own_bonds_Å": {"Si1–H2": 1.49, "Si1–H3": 1.49, "Si1–H4": 1.49}, "bader_charge_e": 0.12, "bader_charges_e": {"Si1": 2.05, "H2": -0.64, "H3": -0.64, "H4": -0.64}, "work_function_eV": {"the_layer_alone": 4.58, "with_it": 4.61}, "wavenumbers_cm-1": "55 64 117 287 478 484 827 901 905 2141 2156 2158", "structure_Å": "Si1 0.00 0.00 4.85; H2 1.37 0.02 5.45; H3 -0.89 0.93 5.60; H4 -0.56 -1.38 4.91; Si(l) 0.12 0.67 2.60"}, "doubts": ["Some of these results are doubtful; see the notes after them."], "notes_on_the_results": {"doubts": ["SiH3* moves distant atoms of the slab or the layer by up to 0.88 Å, so its energy may include a change of the face itself."]}, "run_times": ["a search for a fragment's layers with the learned potential PET-MAD (124 atoms): 2,722 s on 16 vCPUs (AMD EPYC).", "anneals by molecular dynamics, and relaxations with a learned potential, and not DFT (121 atoms): 119 s on one shared H100.", "relaxations with a learned potential, and not DFT, 2 runs (121 to 125 atoms): 1 to 5 s each on one shared H100.", "rev-vdW-DF2 relaxation of a slab in our DFT code, 10 runs (121 to 125 atoms): 138 to 330 s each on 16 vCPUs (AMD EPYC, Intel Xeon).", "rev-vdW-DF2 single point on a slab in our DFT code, with a search for lower electronic states, 4 runs (121 to 125 atoms): 43 to 455 s each on 16 vCPUs (AMD EPYC, Intel Xeon).", "a search for a fragment's poses with the learned potential PET-MAD (125 atoms): 179 s on 16 vCPUs (AMD EPYC).", "r²SCAN+rVV10 single point on a slab in our DFT code, with a search for lower electronic states, 2 runs (121 to 125 atoms): 164 to 398 s each on 16 vCPUs (AMD EPYC, Intel Xeon).", "optB88-vdW single point on a slab in our DFT code, with a search for lower electronic states, 2 runs (121 to 125 atoms): 41 to 58 s each on 16 vCPUs (AMD EPYC).", "RPBE single point on a slab in our DFT code, with a search for lower electronic states, 2 runs (121 to 125 atoms): 33 to 62 s each on 16 vCPUs (AMD EPYC, Intel Xeon).", "rev-vdW-DF2 force constants of an adsorbate by finite differences in our DFT code (125 atoms): 508 s on 16 vCPUs (AMD EPYC)."]}